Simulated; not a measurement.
{"formula": "Ca4PdPt", "space_group": "C2/c", "property": "orbital make-up of the electronic states", "method": {"name": "r²SCAN, with Löwdin's projections of the states", "program": "our DFT code", "known_error": "In our tests on 61 crystals, our DFT code and VASP agreed within 0.05 eV on a centre and 1 point on a share nine times in ten, but another choice of orbitals often changes a share by 10 to 60% of itself, and typically moves a centre by 0.1 eV, or by 0.3 for an early metal's d and 0.7 for a metal's p."}, "notes": ["Our DFT code projects the states on free atoms' orbitals, made orthogonal by Löwdin's method, and our own script averages over energy, so counts and shares are approximate.", "A shell's centre is the mean energy of the middle 80% of its filled states, over all its element's atoms, and its marks are the means around their 10% and 90% points. Its count includes its share of the bonds, so a formally empty shell has one too.", "Energies are from the Fermi level, and states are counted down to −12 eV. A shell may have gaps between its marks, so its centre is a mean and needn't be a level. Weight in a distant band can pull a mark far out, and the centre too.", "Densities of states are of both spins, and are converged to about 5%, except beside narrow peaks and in dips. Those at the Fermi level are averaged over about 0.1 eV, so beside a steep edge they take in its tail.", "The empty d shell of Ca is projected on for the shares, and not for the counts.", "The d shell of Ca is wide enough to take in part of the neighbours' states, so its weight at the Fermi level can be too high.", "These states are calculated without spin–orbit coupling, which would split Pt 5d."], "caution": "Some of these results are doubtful; see the notes after them.", "structure": {"cell": {"a": 8.424, "b": 12.334, "c": 6.743, "beta": 106.42}, "sites": [["Ca", "8f", 0.0957, 0.1816, 0.0324], ["Ca", "8f", 0.1855, 0.4353, 0.4542], ["Pd", "4e", 0, 1.001, 0.25], ["Pt", "4e", 0, 0.6309, 0.25]], "relaxed_in": "r²SCAN", "starting_structure": "a calculated one from the Alexandria database"}, "values": {"filled_shells": {"Pd 4d": {"electrons_per_atom": 9.7, "centre_eV": -3.03, "lower_mark_eV": -3.4, "upper_mark_eV": -2.5}, "Pt 5d": {"electrons_per_atom": 9.6, "centre_eV": -2.89, "lower_mark_eV": -3.2, "upper_mark_eV": -2.6}}, "states_at_the_fermi_level_per_eV_per_atom": 0.43, "mean_states_per_eV_per_atom_in_ranges_from_the_fermi_level": {"−1.5 to 0 eV": 0.44, "−0.3 to 0 eV": 0.56, "0 to 0.3 eV": 0.38, "0 to 1.5 eV": 0.73}, "shares_at_the_fermi_level_percent": {"Ca 3d": 52, "Pd 4d": 4, "Pt 5d": 3, "the rest": 42}, "states_at_the_fermi_level_per_eV_per_atom_of_its_element": {"Ca 3d": 0.33, "Pd 4d": 0.093, "Pt 5d": 0.079}}, "ground_state": {"method": "r²SCAN", "program": "our DFT code", "energy_above_hull_meV_per_atom": 72, "magnetic_order": "none"}, "notes_on_the_results": {"notes": ["Within 1.5 eV of the Fermi level the density of states, per eV and atom and averaged over about 0.1 eV, is highest (1.00) at the upper end of that range. Within 1.5 eV of the Fermi level it is lowest (0.34) at +0.10 eV.", "The rest of the states lies in shells that aren't named, such as most elements' outer s, or in no orbital, as between the atoms. At the Fermi level it is so large that the named shells are a poor description. Most metals' empty p shells aren't projected on, so their neighbours' counts and shares take in part of that weight."]}, "run_times": {"this_property": ["Our DFT code, r²SCAN single point with density of states, 2 runs (12 atoms, 6×6×6 k-mesh, 10×10×10 k-mesh for the density of states): 44 to 87 s each on 16 vCPUs.", "Of these, the runs added for the analysis of the shells (methods run: r²SCAN) used 12 vCPU-minutes.", "Of these, the runs added for the analysis of the Fermi level (methods run: r²SCAN) used 23 vCPU-minutes.", "A calculation may also rest on runs that weren't added for it."]}}